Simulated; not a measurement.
{"formula": "TaV5Ga6", "space_group": "P2/m", "property": "plasma frequency and Fermi velocity", "method": {"name": "r²SCAN", "program": "The DFT code and BoltzTraP2 26.3.1", "known_error": "In our tests on 28 metals, its plasma frequencies missed the measured ones by 13% in the median and were mostly too high, most of all in the magnets Fe and FeSn, at 1.7 and 2.6 times the measured."}, "notes": ["BoltzTraP2 interpolated the bands from 3384 irreducible k-points. The sums over the Fermi surface are at 300 K, without spin–orbit coupling. The plasma frequency is Drude's, unscreened. All electrons are taken to have one mean free path λ, which isn't calculated. Correlations that make electrons heavier are left out.", "These are the figures of the magnetic order that is given, and can change much with that order.", "The remaining notes are on the crystal's structure and ground state.", "r²SCAN can give a metal moments that are too large, or that the real one lacks, and can choose the wrong order.", "r²SCAN's large moments on V made several metals' volumes over 5% too large in our tests."], "structure": {"cell": {"a": 4.782, "b": 5.471, "c": 6.723, "beta": 90.78}, "sites": [["Ta", "1a", 0, 0, 0], ["V", "1b", 0, 0.5, 0], ["V", "2m", 0.3376, 0, 0.3331], ["V", "2n", 0.3249, 0.5, 0.3308], ["Ga", "2j", 0.5, 0.2562, 0], ["Ga", "4o", 0.1711, 0.2522, 0.6629]], "relaxed_in": "r²SCAN", "starting_structure": "a calculated one from the Alexandria database"}, "values": {"plasma_frequency_eV": 3.64, "rms_fermi_velocity_1e5_m_per_s": 3.96, "resistivity_times_mean_free_path_1e-16_ohm_m2": 16.0, "lowest_plasma_frequency_eV": 2.72, "highest_plasma_frequency_eV": 4.41, "resistivity_times_mean_free_path_along_best_axis_1e-16_ohm_m2": 11.1, "resistivity_times_mean_free_path_along_worst_axis_1e-16_ohm_m2": 24.1}, "ground_state": {"method": "r²SCAN", "program": "dft", "energy_above_hull_meV_per_atom": 53, "magnetic_order": "antiferromagnetic"}, "notes_on_the_results": {"notes": ["The plasma frequency is 4.41 eV at 14° from a, 3.59 at 14° from the normal to the ab plane and 2.72 along b, with a root mean square of 3.64. On their own k-mesh, these sums have 0.47 states per eV and atom at the Fermi level.", "The resistivity times λ is 11.1 × 10⁻¹⁶ Ω m² at 10° from a, 18.0 at 10° from the normal to the ab plane and 24.1 along b, with a harmonic mean of 16.0."]}, "run_times": {"this_property": ["r²SCAN single point with band energies, 18 runs (24 atoms, 270 k-points, spin-polarised): from 46 s (bands at 64 k-points) to 3.1 min (bands at 320 k-points) on 16 vCPUs, summing to 39 min.", "BoltzTraP2, band interpolation and Boltzmann transport, 4 runs (24 atoms, 32 bands): from 4 s (64 irreducible k-points) to 12 s (1,199 irreducible k-points) on 4 vCPUs (Intel Xeon), summing to 27 s.", "BoltzTraP2, band interpolation and Boltzmann transport (24 atoms, 32 bands, 3,384 irreducible k-points): 38 s on 32 vCPUs (Intel Xeon).", "Together these used 11 vCPU-hours."]}}